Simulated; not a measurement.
{"subject": "Segregation of Si in place of Sc to the Σ3 (112)[1-10] symmetric tilt boundary of Al3Sc (L12)", "series": ["Guests in place of Sc at the Σ3 (112)[1-10] symmetric tilt boundary of Al3Sc (L12), in which the guest changes", "Si in place of Sc at the grain boundaries of Al3Sc (L12), in which the boundary changes"], "method": "Plane-wave PAW r²SCAN, at a cutoff of 330 eV, with no spin–orbit coupling, zero-point energy or entropy. The periodic cell has 240 sites and one guest for every 1.64 nm² of the boundary, 13.6 Å from its images. Its size is fixed, and its second boundary, whose atoms are held, is 12.8 Å away. The learned potential PET-MAD proposed forms at the boundary from 45 starts. r²SCAN relaxed 6 of those forms, mostly the likeliest to be lowest. The perfect crystal, in a cell of 108 sites, was searched likewise. Throughout, the perfect crystal included, the guest replaces one Sc atom. It may prefer another sort of site, which isn't compared here. A guest beside a vacancy wasn't tried, and a large one may lie lower there. Relaxations ran to 0.015 eV/Å, looser than the program's default, on 2 k-points with a Gaussian smearing of 0.25 eV. Each energy is a single point on 15 k-points, at a smearing of 0.15 eV, with a search for lower electronic states, extrapolated to no smearing. In those the program solves a few k-points and interpolates to the rest, which isn't its default, and the search's trials take a coarser mesh. The other cells' meshes are about as dense. The other methods are such single points on r²SCAN's lowest structures, scaled to their own volume of Al3Sc: PBEsol (300 eV, lengths × 0.9961) and RPBE (300 eV, lengths × 1.0128). Neighbours are an element's atoms up to 1.25 times as far as its nearest. A Bader charge is left out where the program warned that the basins are ill-defined. A segregation energy is a form's energy less that of the guest's lowest form in the perfect crystal, so a negative one means that the boundary binds it. Whether the guest would dissolve or precipitate isn't tested.", "known_errors": "In our tests on 6 cases in conducting compounds, twice the area moved the lowest segregation energy by 0.03 eV on average (3% of the mean size, and at most 0.05 eV), and the change in the work of separation by 0.02 eV on average (2% of the mean size, and at most 0.03 eV). Harder searches on other potentials found a form over 0.05 eV lower, in the bulk or at the boundary, in 1 of 20 random cases, and on the faces in 1 of 20. The wider cells were of NiAl, RuAl and TiN, the searches were in those, ZrN and TaN, and neither had a silicide or an antisite.", "lab_check": "Too few measurements could be compared to pass or fail our segregation energies in conducting compounds. Against the only one, a loosely measured free energy in NiAl, r²SCAN bound the guest too strongly, by 438% of the measured size.", "clean_boundary": {"method": "r²SCAN", "crystal": "L12", "sigma": 3, "disorientation_deg": 60.0, "energy_J_m2": 0.94, "excess_volume_A": 0.29, "roomiest_hole_radius_A": 2.17, "roomiest_hole_radius_in_the_bulk_A": 2.04, "repeat_in_coincidence_cells": 2, "found_by": "A search of 9,263 trials on interatomic potentials, ranked by the learned PET-MAD, varied the grains' slide, the boundary's number of atoms and its repeat, at the crystal's composition. r²SCAN relaxed the lowest candidates, and this is the lowest of those that ended soundly, or the simplest that ties with it. Another form lies within 3% of its energy."}, "in_the_perfect_crystal": [{"form": "in place of Sc", "r²SCAN": {"site_without_the_guest": {"neighbours": "12 Al at a mean 2.89 Å", "Voronoi_volume_A3": 17.1}, "guest_to_neighbours_A": {"Al": [2.81, 2.81, 2.82, 2.82, 2.82, 2.82, 2.82, 2.83, 2.83, 2.83, 2.83, 2.83]}, "guest_Voronoi_volume_A3": 15.9, "largest_move_of_the_host_A": 0.07, "guest_Bader_charge_e": -1.08}}], "at_the_boundary": [{"form": "in place of Sc, 1.1 Å from the plane (the roomiest site)", "such_places_per_nm2": 1.22, "r²SCAN": {"site_without_the_guest": {"neighbours": "11 Al at a mean 3.10 Å and 3 Sc at a mean 3.22 Å", "Voronoi_volume_A3": 19.8}, "guest_off_that_site_A": 0.96, "guest_to_neighbours_A": {"Al": [2.79, 2.79, 2.83, 2.83, 2.9, 2.9, 3.22, 3.22], "Sc": [2.8, 2.8, 2.93]}, "guest_Voronoi_volume_A3": 18.4, "largest_move_of_the_host_A": 0.17, "guest_Bader_charge_e": -1.44, "segregation_energy_eV": -2.17}}, {"form": "in place of Sc, 0.3 Å from the plane", "such_places_per_nm2": 2.44, "r²SCAN": {"site_without_the_guest": {"neighbours": "11 Al at a mean 3.00 Å and 1 Sc at a mean 3.05 Å", "Voronoi_volume_A3": 19.2}, "guest_off_that_site_A": 1.21, "guest_to_neighbours_A": {"Al": [2.63, 2.68, 2.68, 2.75, 2.8, 2.86, 2.92], "Sc": [2.84, 2.9]}, "guest_Voronoi_volume_A3": 18.2, "largest_move_of_the_host_A": 0.26, "guest_Bader_charge_e": -1.85, "segregation_energy_eV": -1.85}}, {"form": "in place of Sc, 2.0 Å from the plane (the tightest site)", "such_places_per_nm2": 2.44, "r²SCAN": {"site_without_the_guest": {"neighbours": "11 Al at a mean 2.84 Å", "Voronoi_volume_A3": 16.8}, "guest_to_neighbours_A": {"Al": [2.56, 2.62, 2.68, 2.72, 2.74, 2.76, 2.77, 2.79, 2.84, 2.87, 3.05]}, "guest_Voronoi_volume_A3": 15.4, "largest_move_of_the_host_A": 0.23, "guest_Bader_charge_e": -1.82, "segregation_energy_eV": -0.71}}, {"form": "in place of Sc, 2.8 Å from the plane", "such_places_per_nm2": 1.22, "r²SCAN": {"site_without_the_guest": {"neighbours": "12 Al at a mean 2.88 Å", "Voronoi_volume_A3": 16.8}, "guest_off_that_site_A": 0.36, "guest_to_neighbours_A": {"Al": [2.61, 2.62, 2.63, 2.64, 2.65, 2.83, 2.85, 2.87, 2.88, 3.02, 3.04]}, "guest_Voronoi_volume_A3": 15.6, "largest_move_of_the_host_A": 0.14, "guest_Bader_charge_e": -1.9, "segregation_energy_eV": -0.44}}, {"form": "in place of Sc, 3.5 Å from the plane", "such_places_per_nm2": 1.22, "r²SCAN": {"site_without_the_guest": {"neighbours": "12 Al at a mean 2.89 Å", "Voronoi_volume_A3": 17.1}, "guest_off_that_site_A": 0.52, "guest_to_neighbours_A": {"Al": [2.59, 2.59, 2.68, 2.68, 2.73, 2.77, 2.82, 2.84, 3.14, 3.15]}, "guest_Voronoi_volume_A3": 16.1, "largest_move_of_the_host_A": 0.18, "guest_Bader_charge_e": -1.99, "segregation_energy_eV": -0.43}}, {"form": "in place of Sc, 2.8 Å from the plane", "such_places_per_nm2": 1.22, "r²SCAN": {"site_without_the_guest": {"neighbours": "11 Al at a mean 2.86 Å and 6 Sc at a mean 4.03 Å", "Voronoi_volume_A3": 17.3}, "guest_off_that_site_A": 0.48, "guest_to_neighbours_A": {"Al": [2.54, 2.55, 2.64, 2.66, 2.86, 2.89, 3.04, 3.06, 3.06, 3.08], "Sc": [3.05]}, "guest_Voronoi_volume_A3": 16.5, "largest_move_of_the_host_A": 0.13, "guest_Bader_charge_e": -1.6, "segregation_energy_eV": -0.4}}], "lowest_form": {"segregation_energy_eV": {"r²SCAN": -2.17, "PBEsol": -2.01, "RPBE": -1.8}, "agreement": "The methods agree on the sign. In r²SCAN, PBEsol and RPBE the boundary binds the guest. They span 0.37 eV, or 17% of the largest."}, "cohesion": {"method": "The cell is parted at the weakest cut that was found for the clean boundary (others may be as weak) by 13 Å of vacuum, with a dipole correction, and relaxed. The change in the work of separation is the guest's energy on the faces less that in its lowest form at the boundary (Rice and Wang's measure), so a positive one strengthens it and a negative one embrittles it. This is ideal brittle parting, with no plasticity, and it matters only as far as the guest gathers there. r²SCAN relaxed 1 of the potential's forms on the faces.", "lab_check": "Too few measurements could be compared to pass or fail our changes to cohesion in conducting compounds. r²SCAN had the right sign for 0 of 2 guests that mechanical tests find to strengthen NiAl's boundaries, or for 2 of 2 with the guest left where the cut finds it. No other compound was checked.", "doubts": ["Some of these results are doubtful; see the notes after them."], "with_the_guest_in_its_lowest_form_on_or_just_under_either_face": {"form": "in place of Sc, 1.5 Å beneath the outermost plane of a face that ends in Al, though open to the vacuum", "r²SCAN": {"site_without_the_guest": {"neighbours": "8 Al at a mean 3.11 Å and 3 Sc at a mean 3.15 Å"}, "guest_off_that_site_A": 0.54, "guest_to_neighbours_A": {"Al": [2.69, 2.72, 2.85, 2.94, 2.99, 3.04, 3.12], "Sc": [2.76, 2.81, 2.92]}, "largest_move_of_the_host_A": 0.65, "change_in_work_function_eV": 0.02, "segregation_energy_eV": -3.22}, "change_in_work_of_separation_eV_per_guest": {"r²SCAN": -1.04, "PBEsol": -0.98, "RPBE": -0.86}, "at_this_coverage": {"r²SCAN": {"J_m2": -0.1, "percent_of_the_clean_work": -4.2}}, "agreement": "The methods agree on the sign. In r²SCAN, PBEsol and RPBE it lowers the work of separation of the boundary. They span 0.18 eV, or 17% of the largest."}, "with_the_guest_left_where_that_cut_finds_it": "the same form", "notes_on_the_results": {"doubts": ["In r²SCAN, on the faces, the cell without the guest is magnetic, which may be an artefact."]}}, "structure": {"about": "The lowest form at the boundary, relaxed in r²SCAN, in Å, from the guest outwards. The boundary is normal to z.", "cell": [[11.559, 7.078, 0.0], [-11.559, 7.078, 0.0], [0.0, 0.0, 25.61]], "atoms": "Si 0.00 0.00 0.00; Al 1.39 2.29 0.80; Al -1.39 2.29 0.80; Sc 2.79 -0.02 -0.19; Sc -2.80 -0.02 -0.19; Al 1.44 -0.04 2.44; Al -1.44 -0.04 2.44; Al 1.40 -2.44 -0.74; Al -1.39 -2.44 -0.74; Sc 0.00 -2.40 1.69; Al -1.47 2.09 -1.95; Al 1.47 2.09 -1.95; Al -1.44 -0.25 -3.41; Al 1.45 -0.25 -3.41; Al 0.00 -2.63 -3.01; Al 0.00 2.30 3.30; Al 2.88 -2.39 1.63; Al -2.88 -2.39 1.64; Al 1.49 4.55 -0.67; Al -1.49 4.55 -0.67; Sc 0.00 2.05 -4.49; Sc 0.00 -0.07 4.93; Al 4.32 -0.02 2.39; Al -4.32 -0.01 2.39; Sc -2.88 2.30 3.29; Sc 2.88 2.30 3.29; Sc 0.00 4.66 1.70; Sc -2.88 -2.67 -3.06; Sc 2.88 -2.67 -3.06; Al -4.35 2.32 0.79; Al 4.35 2.32 0.79; Al -4.35 -2.38 -0.74; Al 4.36 -2.38 -0.75; Al 1.44 -2.43 4.15; Al -1.44 -2.43 4.15; Al -1.39 -4.82 0.72; Al 1.39 -4.82 0.72; Al -4.29 2.07 -1.95; Al 4.29 2.07 -1.95; Al 0.00 4.49 -2.93; Al -4.32 -0.27 -3.39; Al 4.33 -0.27 -3.39; Al 1.57 -4.97 -1.99; Al -1.56 -4.97 -1.99; Al -2.88 2.01 -4.48; Al 2.88 2.01 -4.48; Al 2.89 -0.06 4.93; Al -2.89 -0.07 4.93; Al -5.72 0.08 -0.24; Al 5.72 0.08 -0.24; Al 2.91 4.71 1.67; Al -2.91 4.71 1.67; Al 0.00 -4.79 3.26; Sc -2.89 4.44 -3.04; Sc 2.89 4.44 -3.04; Al 0.00 -0.32 -6.13; Al -1.44 -2.70 -5.43; Al 1.44 -2.70 -5.43; Al -1.45 4.65 4.15; Al 1.45 4.65 4.15; Al 1.44 2.30 5.80; Al -1.44 2.30 5.80; Al 4.32 -2.42 4.14; Al -4.33 -2.42 4.14; Sc -5.77 -2.37 1.69; Sc -2.89 -4.77 3.26; Sc 5.77 -2.37 1.69; Sc 2.88 -4.78 3.26; Sc 0.00 -5.04 -4.50; Sc -2.89 -0.32 -6.11; Sc 2.89 -0.32 -6.11; Al -5.78 2.31 3.27; Al -5.77 -2.67 -3.00; Al 5.78 2.31 3.27; Al 5.77 -2.67 -3.00; Sc 0.00 7.01 -0.95; Al 0.00 -2.44 6.67; Al 1.44 4.39 -5.40; Al -1.43 4.39 -5.40; Al -2.91 -5.07 -4.51; Al 2.91 -5.06 -4.51; Al -1.44 2.03 -7.01; Al 1.44 2.03 -7.01; Al -4.33 -2.71 -5.42; Al 4.33 -2.71 -5.42; Al 1.43 -0.06 7.41; Al -1.43 -0.06 7.41; Al 7.17 2.33 0.76; Al -7.17 2.33 0.76; Sc 5.78 -0.05 4.92; Al 4.33 2.31 5.79; Al -4.33 2.31 5.78; Sc -5.78 -0.05 4.92; Al 7.21 -0.01 2.39; Al -7.21 -0.01 2.39; Al 7.15 -2.45 -0.74; Al -7.15 -2.45 -0.73; Sc -5.76 2.02 -4.53; Sc 5.76 2.02 -4.53; Al -1.44 -4.78 5.78; Al 1.44 -4.78 5.78; Sc 2.89 -2.43 6.69; Sc -2.90 -2.43 6.69; Al -7.19 2.08 -1.97; Al 7.19 2.08 -1.97; Al -7.19 -0.26 -3.38; Al 7.19 -0.26 -3.38; Al 0.00 4.65 6.67; Al -4.33 4.37 -5.41; Al 4.33 4.37 -5.41; Sc 0.00 -2.67 -7.91; Al -5.77 -0.34 -6.13; Al 5.78 -0.34 -6.13; Al -4.32 2.02 -7.02; Al 4.32 2.03 -7.02; Sc 0.00 7.01 4.89; Al -4.33 -0.04 7.40; Al 4.33 -0.04 7.40; Sc -8.58 -0.03 -0.23; Sc 8.58 -0.03 -0.23; Sc 0.00 2.28 8.33; Sc -2.90 4.65 6.69; Sc 2.89 4.65 6.69; Al 7.22 -2.42 4.15; Al -7.22 -2.42 4.15; Al -1.44 -5.04 -7.02; Al 1.44 -5.04 -7.02; Al -1.44 -0.30 -8.66; Al 1.45 -0.30 -8.66; Al 2.89 -2.67 -7.90; Al -2.88 -2.67 -7.90; Sc 0.00 4.41 -7.90; Al 2.90 2.30 8.31; Al -2.91 2.30 8.31; Al 0.00 6.76 -6.14; Al 5.78 -2.41 6.67; Al -5.78 -2.41 6.67; Al -2.88 4.40 -7.90; Al 2.88 4.41 -7.89; Al 7.23 2.31 5.78; Al -7.23 2.31 5.78; Sc 0.00 -4.80 8.33; Al -4.33 -0.31 -8.66; Al 4.33 -0.31 -8.65; Al 1.49 -2.52 9.30; Al -1.50 -2.52 9.30; Al 0.00 2.06 -9.53; Al 0.00 -0.17 9.87; Al 8.67 -0.06 4.90; Al -8.68 -0.06 4.90; Al 2.90 -4.78 8.31; Al -2.90 -4.78 8.31; Sc -5.78 -2.69 -7.89; Sc 5.78 -2.69 -7.89; Sc -2.88 2.05 -9.52; Sc 2.88 2.04 -9.53; Sc 2.88 -0.10 9.77; Sc -2.88 -0.10 9.77; Al -7.22 2.02 -7.02; Al 7.22 2.02 -7.02; Al 7.23 -0.04 7.39; Al -7.23 -0.03 7.39; Sc -5.78 2.31 8.26; Sc 5.78 2.31 8.26; Al -10.14 -0.02 2.31; Al 10.14 -0.02 2.31; Al 1.49 4.56 9.30; Al -1.50 4.56 9.30; Sc -8.66 -0.32 -6.12; Sc 8.66 -0.32 -6.12; Al -10.06 -0.23 -3.50; Al 10.06 -0.23 -3.50; Al -4.36 -2.49 9.41; Al 4.36 -2.49 9.41; Al 0.00 -5.02 -9.54; Al 1.42 -2.70 -10.47; Al -1.42 -2.70 -10.47; Sc 0.00 -0.30 -11.11; Sc -2.89 -5.04 -9.53; Sc 2.89 -5.04 -9.53; Al 1.56 2.22 10.83; Al -1.56 2.22 10.83; Al -7.22 -0.31 -8.65; Al 7.22 -0.31 -8.66; Al -5.78 2.04 -9.53; Al 5.78 2.04 -9.53; Al 5.78 -0.07 9.81; Al -5.78 -0.07 9.81; Al 1.42 4.38 -10.47; Al -1.42 4.38 -10.47; Al -2.90 -0.34 -11.14; Al 2.90 -0.34 -11.14; Al -4.34 -2.71 -10.41; Al 4.34 -2.72 -10.41; Al 4.35 2.26 10.83; Al -4.35 2.26 10.83; Al 1.56 -4.86 10.83; Al -1.56 -4.86 10.83; Al 0.00 6.90 9.87; Al -4.34 4.36 -10.41; Al 4.34 4.36 -10.41; Al 7.20 -2.49 9.41; Al -7.20 -2.49 9.41; Sc 0.00 -2.66 11.85; Al 1.48 -0.21 12.14; Al -1.49 -0.21 12.14; Al 1.39 2.12 -12.06; Al -1.39 2.12 -12.06; Sc -5.78 -0.35 -11.11; Sc 5.78 -0.35 -11.11; Al 10.13 -0.06 7.40; Al -10.13 -0.06 7.40; Sc 0.00 4.41 11.85; Al 4.39 -0.29 12.08; Al -4.39 -0.30 12.08; Al 4.37 2.04 -12.02; Al -4.37 2.04 -12.02; Sc 0.00 6.78 -11.11; Sc 8.68 -0.10 9.77; Sc -8.68 -0.10 9.77; Al 1.39 -4.96 -12.06; Al -1.39 -4.96 -12.06; Sc 2.96 -2.70 12.59; Sc -2.96 -2.70 12.59; Al 7.21 2.26 10.83; Al -7.21 2.26 10.83; Al -10.11 -0.31 -8.66; Al 10.11 -0.31 -8.66; Sc 2.96 4.38 12.59; Sc -2.96 4.38 12.59; Al 7.17 -0.29 12.08; Al -7.17 -0.30 12.08; Al -8.66 -0.35 -11.14; Al 8.66 -0.35 -11.14; Al 5.78 -2.79 12.59; Al -5.78 -2.79 12.59; Al 7.18 2.04 -12.02; Al -7.19 2.04 -12.02; Al 10.07 -0.21 12.14; Al -10.07 -0.21 12.14"}, "run_times": ["relaxations with the learned potential PET-MAD, which propose the guest's sites, 3 runs (108 to 240 atoms): 119 to 540 s each on 16 vCPUs (AMD EPYC).", "r²SCAN relaxation, 10 runs (108 to 240 atoms): 29 to 332 s each on 8 vCPUs (AMD EPYC, Intel Xeon).", "r²SCAN single point, with a search for lower electronic states, in the DFT code, 2 runs (108 atoms): 216 to 232 s each on 8 vCPUs (AMD EPYC).", "PBEsol stresses of the perfect crystal, for its lattice, in the DFT code (4 atoms): 5 s on 16 vCPUs (AMD EPYC).", "PBEsol single point, with a search for lower electronic states, in the DFT code, 2 runs (108 atoms): 80 to 84 s each on 8 vCPUs (AMD EPYC).", "RPBE stresses of the perfect crystal, for its lattice, in the DFT code (4 atoms): 5 s on 16 vCPUs (AMD EPYC).", "RPBE single point, with a search for lower electronic states, in the DFT code, 2 runs (108 atoms): 70 to 97 s each on 8 vCPUs (AMD EPYC).", "r²SCAN single point, with a search for lower electronic states, in the DFT code (240 atoms): 43 s on one H100.", "r²SCAN single point, with a search for lower electronic states, in the DFT code, 6 runs (240 atoms): 673 to 1,415 s each on 16 vCPUs (AMD EPYC, Intel Xeon).", "PBEsol single point, with a search for lower electronic states, in the DFT code (240 atoms): 341 s on 16 vCPUs (AMD EPYC).", "PBEsol single point, with a search for lower electronic states, in the DFT code, 2 runs (240 atoms): 26 to 31 s each on one H100.", "RPBE single point, with a search for lower electronic states, in the DFT code (240 atoms): 670 s on 16 vCPUs (AMD EPYC).", "RPBE single point, with a search for lower electronic states, in the DFT code (240 atoms): 26 s on one H100.", "r²SCAN relaxation, in which at least one calculation stopped for want of memory, 3 runs: 404 to 1,127 s each on 8 vCPUs (AMD EPYC, Intel Xeon).", "r²SCAN relaxation, 3 runs (240 atoms): 17 to 22 s each on one H200.", "r²SCAN single point, with a search for lower electronic states, in the DFT code, 2 runs (240 atoms): 52 to 100 s each on one H200.", "PBEsol single point, with a search for lower electronic states, in the DFT code (240 atoms): 35 s on one H200.", "RPBE single point, with a search for lower electronic states, in the DFT code, 2 runs (240 atoms): 36 to 37 s each on one H200."]}